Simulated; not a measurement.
{"formula": "La2TiPd3Ge4", "space_group": "P-4m2", "property": "Bader charges", "method": {"name": "r²SCAN, with Bader's analysis of the density", "program": "our DFT code", "known_error": "In our tests on over 100 crystals, our DFT code's and VASP's mean charges of an element differed by 0.01 e in the median, and by about 0.3 e at most, in perchlorates, where our DFT code's match a calculation with all the electrons."}, "notes": ["Sites are numbered by element in the order of the structure's list, and are given only where an element's atoms differ by 0.05 e or more.", "A Bader charge is not an oxidation state: in a salt it's usually smaller, and in an alloy it also counts how the atoms share the space.", "Our own script averages the atoms' charges, and gives any maximum of the density on a bond between two like atoms of a non-metal or metalloid to those atoms.", "Electrons between the atoms, as in an electride, count as an atom's unless the density has a maximum there."], "structure": {"cell": {"a": 4.291, "c": 10.752}, "sites": [["La", "2g", 0, 0.5, 0.2602], ["Ti", "1a", 0, 0, 0], ["Pd", "1b", 0.5, 0.5, 0], ["Pd", "2g", 0, 0.5, 0.6245], ["Ge", "1c", 0.5, 0.5, 0.5], ["Ge", "1d", 0, 0, 0.5], ["Ge", "2g", 0, 0.5, 0.8621]], "relaxed_in": "r²SCAN", "starting_structure": "a calculated one from the Alexandria database"}, "values": {"mean_charges_e": {"La": 1.59, "Ti": 1.3, "Pd": -0.87, "Ge": -0.46}, "charges_of_unlike_sites_e": {"Ge1": -0.01, "Ge2": -0.01, "Ge3": -0.92}, "mean_basin_volumes_Å3": {"La": 21.9, "Ti": 12.2, "Pd": 21.0, "Ge": 19.8}}, "ground_state": {"method": "r²SCAN", "program": "our DFT code", "energy_above_hull_meV_per_atom": 35, "magnetic_order": "none"}, "run_times": {"this_property": ["Our DFT code, r²SCAN single point with Bader charges (10 atoms, 432 k-points): 44 s on 4 vCPUs (AMD EPYC)."]}}